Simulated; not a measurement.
{"series": "Wet etching of NbO(OH)₂–ONbO(OH)₂, with 3 further water molecules", "what_changes": "the etchant", "about": "These values are gathered from the members' own records, and the series may have further members that aren't given here. A pair of members is compared in the methods that have both. The methods disagree on it if two put it in opposite orders, each by more than any stated margin, and it's otherwise too close to tell if one is within that margin. Signs are counted likewise. A percentage is null where the mean size is within the margin. Agreement between methods doesn't show that they're right.", "quantities": [{"quantity": "the free-energy barrier at 25 °C, in kJ/mol, as the largest rise from the separate reactants, their complex or an intermediate", "methods_and_checks": ["Each cluster is a free molecule, whose name gives the bond that breaks after a dash, or as atoms 1 and 2 of its SMILES, and one step's rate isn't a film's etch rate. The functionals' values are def2-TZVPD single points by PySCF 2.15.1, in SMD water unless another continuum is named, on B3LYP-D4's structures, which a learned potential proposed, and with B3LYP-D4's vibrations. Any CCSD(T) is Psi4 1.11's DLPNO, with MP2's correction to the basis limit and ωB97M-V's solvation. The separate reactants are the cluster alone, and the etchant with its waters, each at 1 mol/L but for water, which is pure. Every method's barrier is along the path whose top is the lowest found by ωB97M-V, though it may start from a minimum beside that path, and every method's highest free energy is on that same path, which needn't be the lowest by the other methods. These calculations missed their check against measurements. ωB97M-V's barriers are 13 kJ/mol (17%) off on average for molecules in water, and order 49 of 53 clearly different pairs rightly, but its differences are about as far off as the measured ones are large. Against films' etch rates it's 27 kJ/mol (30%) off for Si, Ge and their compounds, and 44 (54%) too low for metals' oxides. It orders only 24 of 35 clear pairs of films rightly, and wrongly makes nitride faster than silica in dilute HF, and Ge slower than Si in H₂O₂.", "A metal starts with at most four neighbours here, fewer than it has in many solids, and so may react far more easily than its film. Its levels include its uptake of water, which is taken to be fast, so they aren't like for like with a nonmetal's. It can take up only the case's own few waters, which it shares with any second metal, so it may still have too few.", {"for": ["OH⁻", "H₃O⁺ (hydrolysis)"], "about": "Water's own path also runs in such a bath, so a barrier above water's doesn't mean that this etchant slows the step."}, {"for": ["HF with H₃O⁺", "HCl"], "about": "The etchant's parts start together, and the cost of bringing them together from a dilute bath is left out."}], "members": [{"member": "water", "note": "Hydrolysis.", "ωB97M-V": 42.4, "PBE0-D3(BJ)": 33.5, "r²SCAN-D4": 37.4, "LC-ωPBE-D3(BJ)": 39.3, "ωB97M-V in C-PCM": 50.3}, {"member": "OH⁻", "note": "Hydrolysis. Its record lists a doubt.", "ωB97M-V": 24.9, "PBE0-D3(BJ)": 31.4, "r²SCAN-D4": 28.3, "LC-ωPBE-D3(BJ)": 25.1, "ωB97M-V in C-PCM": 26.5}, {"member": "H₃O⁺ (hydrolysis)", "note": "Hydrolysis.", "ωB97M-V": 29.9, "PBE0-D3(BJ)": 25.0, "r²SCAN-D4": 28.6, "LC-ωPBE-D3(BJ)": 27.2, "ωB97M-V in C-PCM": 32.3}, {"member": "HF", "note": "Binding first.", "ωB97M-V": 37.2, "PBE0-D3(BJ)": 28.6, "r²SCAN-D4": 31.3, "LC-ωPBE-D3(BJ)": 33.5, "ωB97M-V in C-PCM": 42.6}, {"member": "F⁻", "note": "Binding first. Its record lists a doubt.", "ωB97M-V": 43.1, "PBE0-D3(BJ)": 36.2, "r²SCAN-D4": 41.3, "LC-ωPBE-D3(BJ)": 40.0, "ωB97M-V in C-PCM": 55.8}, {"member": "HF₂⁻", "note": "Binding first. Its record lists a doubt.", "ωB97M-V": 50.8, "PBE0-D3(BJ)": 45.7, "r²SCAN-D4": 50.7, "LC-ωPBE-D3(BJ)": 48.9, "ωB97M-V in C-PCM": 64.0}, {"member": "HF with H₃O⁺", "note": "Binding first. Its zero leaves out the coming together of HF and H₃O⁺ from a dilute bath, whose free energy is +21 kJ/mol by ωB97M-V at 1 mol/L, from three waters round each. Its record lists a doubt.", "ωB97M-V": 38.8, "PBE0-D3(BJ)": 33.8, "r²SCAN-D4": 38.7, "LC-ωPBE-D3(BJ)": 35.4, "ωB97M-V in C-PCM": 41.1}, {"member": "H₃PO₄", "note": "Binding first.", "ωB97M-V": 39.2, "PBE0-D3(BJ)": 30.5, "r²SCAN-D4": 33.0, "LC-ωPBE-D3(BJ)": 36.2, "ωB97M-V in C-PCM": 31.8}, {"member": "HCl", "note": "Binding first. Its zero leaves out the coming together of Cl⁻ and H₃O⁺ from a dilute bath, whose free energy is +22 kJ/mol by ωB97M-V at 1 mol/L, from three waters round each.", "ωB97M-V": 37.5, "PBE0-D3(BJ)": 32.3, "r²SCAN-D4": 34.4, "LC-ωPBE-D3(BJ)": 33.9, "ωB97M-V in C-PCM": 41.8}, {"member": "H₂O₂, keeping its O–O bond", "note": "Binding first. Its record lists a doubt.", "ωB97M-V": 36.4, "PBE0-D3(BJ)": 31.4, "r²SCAN-D4": 34.2, "LC-ωPBE-D3(BJ)": 37.0, "ωB97M-V in C-PCM": 44.8}], "agreement": {"margin": 4.0, "all methods": {"on_each_member's_sign": {"agree": 10, "disagree": 0}, "on_each_pair's_order": {"agree": 17, "disagree": 1, "too_close_to_tell": 27}}, "PBE0-D3(BJ) against ωB97M-V": {"on_each_member's_sign": {"agree": 10, "disagree": 0}, "on_each_pair's_order": {"agree": 19, "disagree": 1, "too_close_to_tell": 25}, "mean_difference": -5.18, "mean_absolute_difference_as_percent_of_the_mean_size": 17.0, "mean_absolute_difference_in_changes_between_members_as_percent_of_their_mean_size": 52.1}, "r²SCAN-D4 against ωB97M-V": {"on_each_member's_sign": {"agree": 10, "disagree": 0}, "on_each_pair's_order": {"agree": 25, "disagree": 0, "too_close_to_tell": 20}, "mean_difference": -2.23, "mean_absolute_difference_as_percent_of_the_mean_size": 7.7, "mean_absolute_difference_in_changes_between_members_as_percent_of_their_mean_size": 43.4}, "LC-ωPBE-D3(BJ) against ωB97M-V": {"on_each_member's_sign": {"agree": 10, "disagree": 0}, "on_each_pair's_order": {"agree": 28, "disagree": 0, "too_close_to_tell": 17}, "mean_difference": -2.37, "mean_absolute_difference_as_percent_of_the_mean_size": 6.7, "mean_absolute_difference_in_changes_between_members_as_percent_of_their_mean_size": 20.4}, "ωB97M-V in C-PCM against ωB97M-V": {"on_each_member's_sign": {"agree": 10, "disagree": 0}, "on_each_pair's_order": {"agree": 30, "disagree": 0, "too_close_to_tell": 15}, "mean_difference": 5.08, "mean_absolute_difference_as_percent_of_the_mean_size": 17.3, "mean_absolute_difference_in_changes_between_members_as_percent_of_their_mean_size": 85.8}}}, {"quantity": "the path's highest free energy above the separate reactants at 25 °C, in kJ/mol", "methods_and_checks": ["Each cluster is a free molecule, whose name gives the bond that breaks after a dash, or as atoms 1 and 2 of its SMILES, and one step's rate isn't a film's etch rate. The functionals' values are def2-TZVPD single points by PySCF 2.15.1, in SMD water unless another continuum is named, on B3LYP-D4's structures, which a learned potential proposed, and with B3LYP-D4's vibrations. Any CCSD(T) is Psi4 1.11's DLPNO, with MP2's correction to the basis limit and ωB97M-V's solvation. The separate reactants are the cluster alone, and the etchant with its waters, each at 1 mol/L but for water, which is pure. Every method's barrier is along the path whose top is the lowest found by ωB97M-V, though it may start from a minimum beside that path, and every method's highest free energy is on that same path, which needn't be the lowest by the other methods. These calculations missed their check against measurements. ωB97M-V's barriers are 13 kJ/mol (17%) off on average for molecules in water, and order 49 of 53 clearly different pairs rightly, but its differences are about as far off as the measured ones are large. Against films' etch rates it's 27 kJ/mol (30%) off for Si, Ge and their compounds, and 44 (54%) too low for metals' oxides. It orders only 24 of 35 clear pairs of films rightly, and wrongly makes nitride faster than silica in dilute HF, and Ge slower than Si in H₂O₂.", "A metal starts with at most four neighbours here, fewer than it has in many solids, and so may react far more easily than its film. Its levels include its uptake of water, which is taken to be fast, so they aren't like for like with a nonmetal's. It can take up only the case's own few waters, which it shares with any second metal, so it may still have too few.", {"for": ["OH⁻", "H₃O⁺ (hydrolysis)"], "about": "Water's own path also runs in such a bath, so a barrier above water's doesn't mean that this etchant slows the step."}, {"for": ["HF with H₃O⁺", "HCl"], "about": "The etchant's parts start together, and the cost of bringing them together from a dilute bath is left out."}], "members": [{"member": "water", "ωB97M-V": 2.9, "PBE0-D3(BJ)": 20.0, "r²SCAN-D4": 0.0, "LC-ωPBE-D3(BJ)": 6.9, "ωB97M-V in C-PCM": -17.5}, {"member": "OH⁻", "ωB97M-V": -57.7, "PBE0-D3(BJ)": -30.7, "r²SCAN-D4": -53.6, "LC-ωPBE-D3(BJ)": -48.5, "ωB97M-V in C-PCM": -93.7}, {"member": "H₃O⁺ (hydrolysis)", "ωB97M-V": 0.4, "PBE0-D3(BJ)": 23.5, "r²SCAN-D4": 7.9, "LC-ωPBE-D3(BJ)": 6.8, "ωB97M-V in C-PCM": -16.1}, {"member": "HF", "ωB97M-V": -15.5, "PBE0-D3(BJ)": 0.2, "r²SCAN-D4": -16.5, "LC-ωPBE-D3(BJ)": -9.6, "ωB97M-V in C-PCM": -37.5}, {"member": "F⁻", "ωB97M-V": -16.8, "PBE0-D3(BJ)": 4.0, "r²SCAN-D4": -22.1, "LC-ωPBE-D3(BJ)": -5.8, "ωB97M-V in C-PCM": -49.0}, {"member": "HF₂⁻", "ωB97M-V": -17.6, "PBE0-D3(BJ)": -1.3, "r²SCAN-D4": -26.3, "LC-ωPBE-D3(BJ)": -9.1, "ωB97M-V in C-PCM": -44.3}, {"member": "HF with H₃O⁺", "ωB97M-V": -36.2, "PBE0-D3(BJ)": -6.6, "r²SCAN-D4": -26.1, "LC-ωPBE-D3(BJ)": -25.5, "ωB97M-V in C-PCM": -54.0}, {"member": "H₃PO₄", "ωB97M-V": -19.5, "PBE0-D3(BJ)": -0.2, "r²SCAN-D4": -15.7, "LC-ωPBE-D3(BJ)": -17.2, "ωB97M-V in C-PCM": -38.0}, {"member": "HCl", "ωB97M-V": -18.5, "PBE0-D3(BJ)": 4.7, "r²SCAN-D4": -9.4, "LC-ωPBE-D3(BJ)": -15.1, "ωB97M-V in C-PCM": -45.4}, {"member": "H₂O₂, keeping its O–O bond", "ωB97M-V": -3.6, "PBE0-D3(BJ)": 19.1, "r²SCAN-D4": -4.9, "LC-ωPBE-D3(BJ)": -0.2, "ωB97M-V in C-PCM": -26.0}], "agreement": {"margin": 4.0, "all methods": {"on_each_member's_sign": {"agree": 2, "disagree": 4, "too_close_to_tell": 4}, "on_each_pair's_order": {"agree": 30, "disagree": 7, "too_close_to_tell": 8}}, "PBE0-D3(BJ) against ωB97M-V": {"on_each_member's_sign": {"agree": 2, "disagree": 1, "too_close_to_tell": 7}, "on_each_pair's_order": {"agree": 32, "disagree": 0, "too_close_to_tell": 13}, "mean_difference": 21.5, "mean_absolute_difference_as_percent_of_the_mean_size": 113.8, "mean_absolute_difference_in_changes_between_members_as_percent_of_their_mean_size": 27.4}, "r²SCAN-D4 against ωB97M-V": {"on_each_member's_sign": {"agree": 7, "disagree": 0, "too_close_to_tell": 3}, "on_each_pair's_order": {"agree": 31, "disagree": 0, "too_close_to_tell": 14}, "mean_difference": 1.54, "mean_absolute_difference_as_percent_of_the_mean_size": 28.5, "mean_absolute_difference_in_changes_between_members_as_percent_of_their_mean_size": 38.5}, "LC-ωPBE-D3(BJ) against ωB97M-V": {"on_each_member's_sign": {"agree": 7, "disagree": 0, "too_close_to_tell": 3}, "on_each_pair's_order": {"agree": 33, "disagree": 0, "too_close_to_tell": 12}, "mean_difference": 6.48, "mean_absolute_difference_as_percent_of_the_mean_size": 34.3, "mean_absolute_difference_in_changes_between_members_as_percent_of_their_mean_size": 19.4}, "ωB97M-V in C-PCM against ωB97M-V": {"on_each_member's_sign": {"agree": 7, "disagree": 0, "too_close_to_tell": 3}, "on_each_pair's_order": {"agree": 33, "disagree": 0, "too_close_to_tell": 12}, "mean_difference": -23.9, "mean_absolute_difference_as_percent_of_the_mean_size": 126.9, "mean_absolute_difference_in_changes_between_members_as_percent_of_their_mean_size": 37.9}}}, {"quantity": "the free energy of the whole reaction with the neutral reagent, between separate molecules with no explicit water at 25 °C, in kJ/mol", "methods_and_checks": ["Each cluster is a free molecule, whose name gives the bond that breaks after a dash, or as atoms 1 and 2 of its SMILES, and one step's rate isn't a film's etch rate. The functionals' values are def2-TZVPD single points by PySCF 2.15.1, in SMD water unless another continuum is named, on B3LYP-D4's structures, which a learned potential proposed, and with B3LYP-D4's vibrations. Any CCSD(T) is Psi4 1.11's DLPNO, with MP2's correction to the basis limit and ωB97M-V's solvation. The separate reactants are the cluster alone, and the etchant with its waters, each at 1 mol/L but for water, which is pure.", "Against eight measured equilibria, ωB97M-V's net reactions are 28 kJ/mol (109%) too favourable for the four in which HF replaces a borate's OH, and 6 (47%) off on average for the rest.", {"for": ["HF"], "about": "Against the NBS tables (Wagman et al., J. Phys. Chem. Ref. Data 11, Suppl. 2, 1982), ωB97M-V in SMD hydrates a lone HF 14 kJ/mol (43%) too weakly, and a water 4 kJ/mol (16%) too strongly, which by itself makes the side with HF too high."}], "members": [{"member": "water", "ωB97M-V": 4.1, "PBE0-D3(BJ)": 6.9, "r²SCAN-D4": 5.4, "LC-ωPBE-D3(BJ)": 6.3, "CCSD(T)": 16.7, "ωB97M-V in C-PCM": 4.9}, {"member": "HF", "ωB97M-V": -31.3, "PBE0-D3(BJ)": -27.1, "r²SCAN-D4": -32.3, "LC-ωPBE-D3(BJ)": -31.7, "CCSD(T)": -17.0, "ωB97M-V in C-PCM": -24.3}, {"member": "H₃PO₄", "ωB97M-V": -0.2, "PBE0-D3(BJ)": 1.8, "r²SCAN-D4": 3.5, "LC-ωPBE-D3(BJ)": -1.6, "CCSD(T)": 5.4, "ωB97M-V in C-PCM": 7.2}, {"member": "HCl", "ωB97M-V": -17.2, "PBE0-D3(BJ)": -19.9, "r²SCAN-D4": -19.0, "LC-ωPBE-D3(BJ)": -12.9, "CCSD(T)": -12.5, "ωB97M-V in C-PCM": -14.5}, {"member": "H₂O₂, keeping its O–O bond", "ωB97M-V": 17.2, "PBE0-D3(BJ)": 19.6, "r²SCAN-D4": 11.1, "LC-ωPBE-D3(BJ)": 22.4, "CCSD(T)": 25.0, "ωB97M-V in C-PCM": 17.7}], "agreement": {"margin": 4.0, "all methods": {"on_each_member's_sign": {"agree": 4, "disagree": 0, "too_close_to_tell": 1}, "on_each_pair's_order": {"agree": 9, "disagree": 0, "too_close_to_tell": 1}}, "PBE0-D3(BJ) against ωB97M-V": {"on_each_member's_sign": {"agree": 4, "disagree": 0, "too_close_to_tell": 1}, "on_each_pair's_order": {"agree": 10, "disagree": 0}, "mean_difference": 1.74, "mean_absolute_difference_as_percent_of_the_mean_size": 20.1, "mean_absolute_difference_in_changes_between_members_as_percent_of_their_mean_size": 12.3}, "r²SCAN-D4 against ωB97M-V": {"on_each_member's_sign": {"agree": 4, "disagree": 0, "too_close_to_tell": 1}, "on_each_pair's_order": {"agree": 9, "disagree": 0, "too_close_to_tell": 1}, "mean_difference": -0.78, "mean_absolute_difference_as_percent_of_the_mean_size": 19.9, "mean_absolute_difference_in_changes_between_members_as_percent_of_their_mean_size": 19.2}, "LC-ωPBE-D3(BJ) against ωB97M-V": {"on_each_member's_sign": {"agree": 4, "disagree": 0, "too_close_to_tell": 1}, "on_each_pair's_order": {"agree": 10, "disagree": 0}, "mean_difference": 1.98, "mean_absolute_difference_as_percent_of_the_mean_size": 19.3, "mean_absolute_difference_in_changes_between_members_as_percent_of_their_mean_size": 15.1}, "CCSD(T) against ωB97M-V": {"on_each_member's_sign": {"agree": 4, "disagree": 0, "too_close_to_tell": 1}, "on_each_pair's_order": {"agree": 10, "disagree": 0}, "mean_difference": 9.0, "mean_absolute_difference_as_percent_of_the_mean_size": 64.3, "mean_absolute_difference_in_changes_between_members_as_percent_of_their_mean_size": 22.1}, "ωB97M-V in C-PCM against ωB97M-V": {"on_each_member's_sign": {"agree": 4, "disagree": 0, "too_close_to_tell": 1}, "on_each_pair's_order": {"agree": 9, "disagree": 0, "too_close_to_tell": 1}, "mean_difference": 3.68, "mean_absolute_difference_as_percent_of_the_mean_size": 26.3, "mean_absolute_difference_in_changes_between_members_as_percent_of_their_mean_size": 16.9}}}]}